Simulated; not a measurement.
{"formula": "Be3N2", "space_group": "P6_3/mmc", "property": "surface energy and band edges", "of": {"face": "(1 0 -1 1)", "termination": "half a plane of N, with 2 Be at 0.59 Å beneath it as cut"}, "method": {"name": "r²SCAN on a slab, with HSE06 for the band edges that are marked so", "program": "dft", "known_error": "In our tests on ten faces, ionisation energies were on average 0.4 eV off in HSE06 and 0.8 in r²SCAN, and up to 1.1 and 1.7 too low (MgO), and seven faces' affinities 0.3 and 0.4 eV off on average, and up to 0.9 and 1.2; the surface energy is untested."}, "notes": ["The band edges are the crystal's own, and leave out the face's states in the gap.", "The cut leaves half of one plane on each side, and a face that ends in a whole plane can have very different values.", "The cut breaks 24.6 Be–N (1.64 to 1.81 Å) bonds per nm², for the two new faces together.", "The slab is bare and stoichiometric. A learned potential (PET-OMat) chose its cut and starting positions, from which r²SCAN relaxed it, with its middle held. A reconstruction may have been missed.", "The remaining notes are on the crystal's structure and ground state.", "A real form can lie above another if it is made at high pressure or temperature. DFT can also misrank two forms, as r²SCAN puts rutile above anatase, and hcp Co above bcc.", "The gap in r²SCAN is typically 20 to 30% too narrow, by our tests."], "caution": "Some of these results are doubtful; see the notes after them.", "structure": {"cell": {"a": 2.836, "c": 9.727}, "sites": [["Be", "2b", 0, 0, 0.25], ["Be", "4f", "1/3", "2/3", 0.0782], ["N", "2a", 0, 0, 0], ["N", "2c", "1/3", "2/3", 0.25]], "relaxed_in": "r²SCAN", "starting_structure": "a calculated one from the Materials Project", "slab": {"atoms": 160, "thickness_A": 19.1, "surface_cell": {"a": 5.67, "b": 10.13, "gamma": 82.0}}}, "values": {"surface_energy_J_per_m2": 1.88, "ionisation_energy_eV": 5.14, "electron_affinity_eV": 1.13, "ionisation_energy_hse06_eV": 5.65, "electron_affinity_hse06_eV": 1.01, "gap_at_face_eV": 3.06, "empty_surface_states_below_conduction_bottom_eV": 0.95, "tensile_surface_stress_averaged_over_directions_N_per_m": 0.9, "outer_atoms_move_out_from_slab_middle_A": {"N": -0.19}}, "ground_state": {"method": "r²SCAN", "program": "dft", "energy_above_hull_meV_per_atom": 31, "magnetic_order": "none"}, "notes_on_the_results": {"notes": ["Relaxing forms new Be–N bonds of 1.67 Å in place of severed ones.", "It moves Be atoms by up to 1.2 Å, so the values are of a face that has rearranged, and may no longer end as it was cut.", "The remaining notes are on the crystal's structure and ground state.", "The crystal lies 31 meV per atom above another structure of this formula, a measured one (COD 7222775) in space group Ia-3."]}, "run_times": {"this_property": ["The learned potential PET-OMat, first guess at the structure, which DFT may not use (10 atoms): 8 s on 4 vCPUs (Intel Xeon).", "The learned potential PET-OMat, screening and relaxations of candidate slabs, 3 runs (at most 128 atoms): from 74 s (1 face) to 6.5 min (13 faces) on 16 vCPUs, summing to 11 min.", "r²SCAN relaxation in a fixed cell, 6 runs (cell with vacuum): from 14 s (50 atoms, 12 k-points, 6 steps) to 36 s (120 atoms, 8 k-points, 5 steps) on 16 vCPUs (AMD EPYC), summing to 2.3 min.", "r²SCAN single point, 8 runs (cell with vacuum): from 9 s (50 atoms, 24 k-points) to 53 s (160 atoms, 8 k-points) on 16 vCPUs, summing to 2.5 min.", "r²SCAN single point, 4 runs: from 6 s (10 atoms, 240 k-points) to 13 s (50 atoms, 10 k-points, cell with vacuum) on 4 vCPUs (AMD EPYC), summing to 35 s.", "r²SCAN single point with band energies, 3 runs (cell with vacuum): from 36 s (80 atoms, 24 k-points, bands at 27 k-points) to 55 s (160 atoms, 8 k-points, bands at 22 k-points) on 16 vCPUs, summing to 2.2 min.", "r²SCAN single point with band energies, 2 runs (10 atoms, bands at 1 k-point): 4 s (98 k-points) and 4 s (192 k-points) on 4 vCPUs (AMD EPYC).", "HSE06 single point with band energies (10 atoms, 98 k-points, bands at 1 k-point): 5 s on 16 vCPUs (AMD EPYC).", "HSE06 single point, 3 runs (cell with vacuum): from 30 s (50 atoms, 10 k-points) to 80 s (100 atoms, 6 k-points) on 16 vCPUs, summing to 2.6 min.", "Together these used 5.7 vCPU-hours.", "These runs were for 3 cuts of its faces together."]}}